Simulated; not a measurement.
{"material": "amorphous SiO₂/largely crystalline HfO₂ with an oxide layer of 75% Be and 25% Tb", "family": "dipole layers between amorphous silica and largely crystalline hafnia", "design": {"dopant": "Be", "codopant": "Tb", "share": 25}, "added_cations_1e14_per_cm2": {"Be": 5.44, "Tb": 1.81}, "method": "Learned potentials made this structure. NEP89 quenched the two films, and PET-MAD relaxed them, and then, with every mass set to 25 u, melted the middle of the stack at 5000 K, held it at 3200 K for 4.5 ps, cooled it to 1400 K in 9 ps and then to 100 K, and relaxed it. r²SCAN in our DFT code at 500 eV (PAW, Γ point, dipole correction) then relaxed it for up to 12 steps, towards 0.12 eV/Å. Atoms tagged 0 stayed where the potentials put them, and those tagged 2 moved as one body. The undoped stacks' and crystalline oxides' values were calculated beforehand in our DFT code, with the same PAW files. A threshold shift is the vacuum step of a blank, which is the same stack with a layer of HfO₂, less this stack's. The learned potential is poor for open 4f shells, so it melted Y in place of Tb, and only the DFT relaxation tells the two apart. There Tb is trivalent, with its 4f electrons held in the core, so their levels are left out of the gap.", "check_against_measurements": "This method missed its check: for six elements, differences between mean shifts were 0.32 V off, where 0.25 was allowed and predicting no change gives 0.44. That supports a large change's direction, and not its size. The other quantities are unchecked. No measured shift was compared for Be. No measured shift was compared for Tb.", "limits": "There is no silicon channel, gate metal or fixed charge, and the layer was put at the interface by hand. The potentials have no explicit long-range electrostatics. PET-MAD's energies favour large dipoles more than r²SCAN's do, so it probably exaggerates differences between layers. The slab's free faces can set its gap. The melt's height is fixed by an assumed volume for each oxide, which the added thickness mostly repeats.", "note": "This is one small glass. Its step scatters from glass to glass by 0.6 to 1.2 V, depending on the layer, so only the mean of many is a prediction. A state's shares are as our DFT code divides it among the atoms, and another division would give other shares.", "caution": "Some of these results are doubtful; see the notes after them.", "zero_of_the_shifts": "The blank only adds HfO₂ to HfO₂, which should shift nothing, yet its vacuum step lies 0.26 ± 0.05 V from that of the stack with no layer, for an unknown cause. So the zero of these shifts is unsure by about that much, and those from the blank were mostly more negative than the measured ones. This layer's mean shift is negative from the blank and positive from the stack with no layer, so the calculation doesn't show which way it moves a threshold.", "threshold_shift_of_all_cells_V": {"mean": -0.131, "standard_error": 0.073, "cells": 128, "mean_from_the_stack_with_no_layer": 0.133}, "r2SCAN": {"vacuum_step_hafnia_less_silica_eV": -1.098, "slab_gap_eV": 4.128, "highest_filled_state_shares": {"O": 0.92, "Si": 0.02, "Hf": 0.0, "Be": 0.06, "Tb": 0.0}, "lowest_empty_state_shares": {"O": 0.4, "Si": 0.0, "Hf": 0.59, "Be": 0.0, "Tb": 0.0}, "threshold_shift_V": 0.133, "largest_force_left_eV_per_angstrom": 0.107, "dopants": {"Be": {"effective_coordination_number": 3.27, "oxygen_bond_angstrom": 1.584, "share_of_its_oxygens_on_Si": 0.5, "share_of_its_oxygens_on_Hf": 0.56}, "Tb": {"effective_coordination_number": 5.24, "oxygen_bond_angstrom": 2.294, "share_of_its_oxygens_on_Si": 0.25, "share_of_its_oxygens_on_Hf": 0.75}}, "Si_O_Si_bridges": 41, "oxygens_on_one_Si": 13, "O_O_bonds": 0}, "HSE06_on_that_structure": {"vacuum_step_hafnia_less_silica_eV": -1.169, "slab_gap_eV": 5.263}, "structure_from_the_learned_potentials": {"cell_angstrom": [10.5, 10.5, 28.0], "elements": "O Si Si Si O O O Si O O O O O O O Si O O Si Si O O Si O O Si O O Si O Si O Si O Si O O O Si O O O O O Si Si O O O Si O O O O Si O O Si O O O O O Si O Si O Si Si Si O O O O Hf O O O Hf Hf O Hf O Hf Hf O O Hf O O O O Hf O O O O Hf Hf O O O Hf O O Hf O O O O Hf O Hf Hf O O Hf Hf Hf O O O O O O O O O Hf O O Hf Hf Hf Hf O O O O Hf O O O O Be Be O O Be O O O Be Be O Tb O Tb Be O O", "tags": "00010101100101010011101101110001011110000001000010010101011110101100010112121211111222221212111212222222112122211212121121221211112122121122211111111111111111111", "positions_angstrom": [[7.743, 0.365, 5.579], [9.655, 6.299, 8.198], [7.18, 1.645, 6.454], [4.679, 6.932, 11.016], [1.966, 5.513, 5.781], [2.715, 4.043, 9.737], [10.245, 7.582, 7.413], [2.31, 8.748, 10.218], [7.216, 10.486, 10.158], [6.762, 8.245, 5.384], [7.498, 1.3, 8.032], [10.4, 10.123, 10.427], [8.402, 5.485, 7.547], [8.582, 0.338, 12.222], [0.429, 5.288, 8.119], [9.741, 9.796, 11.885], [3.124, 0.401, 6.805], [3.268, 7.054, 7.543], [1.821, 9.488, 12.971], [2.857, 1.395, 14.265], [7.312, 4.494, 12.956], [9.973, 4.476, 5.827], [2.959, 4.307, 11.325], [3.814, 8.171, 10.445], [5.882, 6.712, 7.372], [10.134, 7.11, 10.987], [3.372, 6.078, 11.857], [9.248, 1.805, 10.021], [1.796, 0.036, 7.675], [5.55, 1.588, 6.255], [4.544, 6.226, 8.13], [4.363, 7.256, 13.96], [3.195, 3.532, 8.222], [9.266, 6.711, 9.684], [1.162, 5.282, 15.444], [2.292, 9.796, 11.461], [10.477, 5.118, 14.434], [1.057, 1.199, 8.57], [6.973, 10.341, 8.581], [4.412, 6.795, 5.245], [4.245, 4.676, 7.748], [9.366, 8.758, 5.393], [4.045, 2.17, 8.33], [4.894, 6.078, 9.683], [7.913, 9.271, 5.974], [8.308, 4.665, 6.15], [7.144, 5.593, 5.346], [2.264, 9.379, 8.721], [2.902, 1.586, 15.911], [2.872, 6.86, 5.966], [5.365, 10.351, 8.223], [6.013, 7.09, 11.833], [7.734, 9.245, 7.622], [1.885, 7.883, 13.228], [6.051, 6.814, 5.76], [1.115, 1.838, 11.234], [7.751, 3.126, 6.124], [8.047, 1.187, 10.937], [0.257, 9.837, 13.125], [1.117, 7.62, 10.513], [6.889, 6.972, 15.138], [1.903, 3.441, 7.21], [9.817, 3.351, 12.589], [0.908, 4.65, 6.687], [4.395, 3.784, 11.759], [2.972, 6.73, 13.395], [0.64, 10.018, 6.704], [0.274, 8.526, 6.213], [4.538, 0.976, 7.373], [0.293, 1.208, 10.043], [1.712, 7.989, 5.575], [9.188, 8.266, 11.739], [1.63, 4.217, 12.219], [2.2, 5.808, 20.934], [9.93, 2.242, 18.538], [10.173, 2.313, 20.727], [2.652, 10.284, 14.068], [2.201, 9.309, 20.937], [4.722, 2.363, 18.708], [4.658, 5.877, 18.663], [5.223, 4.146, 14.83], [9.995, 5.83, 18.565], [0.838, 6.273, 16.745], [3.666, 9.307, 22.334], [6.331, 0.564, 21.232], [7.446, 2.316, 20.935], [4.918, 5.814, 20.75], [6.331, 7.562, 21.232], [1.446, 2.226, 14.056], [4.961, 0.561, 22.707], [3.328, 9.292, 17.111], [7.777, 4.064, 22.751], [9.844, 9.302, 18.557], [6.037, 4.082, 19.17], [0.892, 4.103, 18.877], [7.443, 9.314, 20.937], [0.835, 0.555, 19.093], [3.666, 2.307, 22.334], [8.923, 2.312, 22.315], [10.215, 7.563, 22.682], [7.775, 0.565, 22.75], [10.172, 5.812, 20.727], [3.665, 5.808, 22.332], [4.918, 9.313, 20.751], [3.529, 7.586, 19.05], [2.004, 0.397, 17.376], [2.518, 7.557, 22.75], [0.842, 7.471, 19.076], [2.518, 4.058, 22.75], [4.962, 7.559, 22.707], [1.086, 0.558, 21.215], [3.512, 4.027, 18.412], [2.184, 7.682, 17.531], [1.086, 4.057, 21.212], [5.854, 2.604, 17.064], [2.518, 0.557, 22.755], [5.071, 6.042, 15.38], [8.923, 5.811, 22.314], [5.752, 3.002, 13.05], [8.871, 4.084, 19.052], [10.217, 4.059, 22.683], [0.821, 9.243, 17.15], [10.214, 0.562, 22.683], [4.962, 4.061, 22.708], [6.078, 7.532, 19.01], [4.919, 2.314, 20.751], [6.022, 0.603, 19.006], [8.813, 0.548, 18.699], [4.775, 9.339, 18.587], [3.663, 6.372, 16.849], [2.201, 2.306, 20.936], [7.397, 7.581, 17.21], [1.086, 7.559, 21.212], [8.922, 9.312, 22.315], [7.463, 4.113, 17.65], [7.445, 5.813, 20.935], [4.124, 1.864, 13.473], [8.81, 7.53, 18.796], [7.776, 7.562, 22.749], [6.331, 4.063, 21.233], [10.171, 9.312, 20.727], [6.027, 9.174, 17.053], [3.514, 0.779, 18.657], [2.495, 5.696, 14.537], [0.036, 4.741, 12.878], [1.39, 2.528, 15.695], [8.489, 2.517, 17.07], [7.255, 2.413, 11.638], [0.788, 2.725, 12.475], [1.702, 3.981, 16.288], [9.912, 5.974, 12.082], [8.583, 9.187, 16.888], [8.35, 3.472, 12.399], [5.733, 2.813, 15.549], [6.544, 1.959, 14.632], [7.721, 6.568, 13.051], [8.589, 5.709, 17.082], [7.324, 0.576, 17.01], [2.057, 4.045, 17.851], [6.054, 5.683, 17.194], [0.585, 1.82, 16.886]]}, "structure_after_r2SCAN": {"cell_angstrom": [10.5, 10.5, 28.0], "elements": "O Si Si Si O O O Si O O O O O O O Si O O Si Si O O Si O O Si O O Si O Si O Si O Si O O O Si O O O O O Si Si O O O Si O O O O Si O O Si O O O O O Si O Si O Si Si Si O O O O Hf O O O Hf Hf O Hf O Hf Hf O O Hf O O O O Hf O O O O Hf Hf O O O Hf O O Hf O O O O Hf O Hf Hf O O Hf Hf Hf O O O O O O O O O Hf O O Hf Hf Hf Hf O O O O Hf O O O O Be Be O O Be O O O Be Be O Tb O Tb Be O O", "tags": "00010101100101010011101101110001011110000001000010010101011110101100010112121211111222221212111212222222112122211212121121221211112122121122211111111111111111111", "positions_angstrom": [[7.743, 0.365, 5.579], [9.655, 6.299, 8.198], [7.18, 1.645, 6.454], [4.794, 6.956, 10.953], [1.966, 5.513, 5.781], [2.753, 4.052, 9.732], [10.245, 7.582, 7.413], [2.41, 8.735, 10.196], [7.264, 10.447, 10.152], [6.762, 8.245, 5.384], [7.498, 1.3, 8.032], [10.522, 10.082, 10.446], [8.402, 5.485, 7.547], [8.679, 0.254, 12.211], [0.429, 5.288, 8.119], [9.882, 9.754, 11.905], [3.124, 0.401, 6.805], [3.268, 7.054, 7.543], [1.951, 9.447, 12.984], [3.122, 1.336, 14.125], [7.488, 4.47, 12.872], [9.973, 4.476, 5.827], [3.081, 4.326, 11.299], [3.935, 8.189, 10.353], [5.882, 6.712, 7.372], [10.292, 7.056, 10.953], [3.502, 6.104, 11.803], [9.328, 1.734, 10.017], [1.796, 0.036, 7.675], [5.55, 1.588, 6.255], [4.544, 6.226, 8.13], [4.561, 7.287, 13.872], [3.195, 3.532, 8.222], [9.327, 6.726, 9.695], [1.438, 5.251, 15.347], [2.41, 9.74, 11.47], [10.72, 5.079, 14.385], [1.057, 1.199, 8.57], [6.973, 10.341, 8.581], [4.412, 6.795, 5.245], [4.245, 4.676, 7.748], [9.366, 8.758, 5.393], [4.045, 2.17, 8.33], [4.941, 6.038, 9.661], [7.913, 9.271, 5.974], [8.308, 4.665, 6.15], [7.144, 5.593, 5.346], [2.264, 9.379, 8.721], [3.271, 1.618, 15.748], [2.872, 6.86, 5.966], [5.365, 10.351, 8.223], [6.156, 7.121, 11.715], [7.734, 9.245, 7.622], [2.014, 7.846, 13.252], [6.051, 6.814, 5.76], [1.241, 1.794, 11.213], [7.751, 3.126, 6.124], [8.14, 1.107, 10.928], [0.395, 9.836, 13.146], [1.26, 7.566, 10.47], [7.145, 6.964, 14.962], [1.903, 3.441, 7.21], [9.986, 3.289, 12.591], [0.908, 4.65, 6.687], [4.526, 3.815, 11.711], [3.166, 6.744, 13.344], [0.64, 10.018, 6.704], [0.274, 8.526, 6.213], [4.538, 0.976, 7.373], [0.374, 1.175, 10.058], [1.712, 7.989, 5.575], [9.388, 8.207, 11.77], [1.775, 4.2, 12.205], [2.573, 5.83, 20.747], [10.274, 2.256, 18.347], [10.546, 2.335, 20.54], [2.817, 10.226, 14.066], [2.574, 9.331, 20.75], [5.086, 2.373, 18.542], [5.015, 5.882, 18.496], [5.413, 4.102, 14.705], [10.331, 5.862, 18.397], [1.163, 6.261, 16.631], [4.04, 9.329, 22.147], [6.704, 0.586, 21.045], [7.819, 2.338, 20.748], [5.292, 5.836, 20.563], [6.704, 7.584, 21.045], [1.722, 2.19, 13.951], [5.335, 0.583, 22.52], [3.685, 9.295, 16.956], [8.15, 4.086, 22.564], [10.191, 9.324, 18.359], [6.407, 4.104, 18.99], [1.251, 4.113, 18.726], [7.817, 9.336, 20.75], [1.191, 0.56, 18.907], [4.04, 2.329, 22.147], [9.296, 2.335, 22.128], [10.589, 7.585, 22.494], [8.148, 0.587, 22.563], [10.545, 5.834, 20.54], [4.038, 5.83, 22.145], [5.291, 9.335, 20.564], [3.888, 7.595, 18.89], [2.362, 0.393, 17.201], [2.892, 7.579, 22.563], [1.19, 7.498, 18.908], [2.892, 4.08, 22.563], [5.335, 7.581, 22.52], [1.46, 0.58, 21.028], [3.867, 4.035, 18.253], [2.539, 7.692, 17.388], [1.46, 4.08, 21.025], [6.218, 2.638, 16.912], [2.891, 0.579, 22.568], [5.341, 6.017, 15.233], [9.296, 5.834, 22.127], [5.906, 2.96, 12.944], [9.223, 4.106, 18.859], [10.59, 4.081, 22.496], [1.175, 9.246, 16.966], [10.587, 0.584, 22.496], [5.335, 4.083, 22.521], [6.44, 7.54, 18.814], [5.292, 2.336, 20.564], [6.384, 0.622, 18.806], [9.16, 0.568, 18.471], [5.144, 9.364, 18.404], [3.982, 6.365, 16.697], [2.574, 2.328, 20.749], [7.738, 7.603, 17.029], [1.459, 7.581, 21.025], [9.295, 9.334, 22.128], [7.825, 4.136, 17.453], [7.818, 5.835, 20.748], [4.353, 1.693, 13.223], [9.154, 7.562, 18.617], [8.15, 7.584, 22.562], [6.704, 4.085, 21.046], [10.545, 9.334, 20.54], [6.371, 9.189, 16.863], [3.867, 0.802, 18.474], [2.759, 5.643, 14.432], [0.22, 4.686, 12.844], [1.738, 2.524, 15.568], [8.86, 2.557, 16.859], [7.399, 2.364, 11.604], [0.964, 2.68, 12.457], [2.026, 3.965, 16.169], [10.1, 5.892, 12.012], [8.935, 9.181, 16.675], [8.522, 3.422, 12.381], [5.993, 2.816, 15.427], [6.734, 1.908, 14.506], [7.892, 6.568, 12.903], [8.92, 5.749, 16.907], [7.673, 0.602, 16.735], [2.413, 4.066, 17.715], [6.374, 5.67, 16.998], [0.931, 1.803, 16.716]]}, "notes_on_the_results": {"known_limit": "Where our DFT code holds a lanthanide's 4f shell in the core, it uses pslibrary's PAW files with an added f projector. That projector was set by agreement with VASP, so a repeat in VASP isn't wholly independent. "}, "run_times": ["melt and quench of 2 cells with the learned potential PET-MAD, 64 runs (161 atoms): 2,638 to 6,477 s each on 4 vCPUs (AMD EPYC, Intel Xeon).", "r²SCAN relaxation in our DFT code, 128 runs (161 atoms): 132 to 972 s each on 16 vCPUs (AMD EPYC, Intel Xeon).", "HSE06 single point in our DFT code, 4 runs (161 atoms): 801 to 875 s each on 16 vCPUs (AMD EPYC, Intel Xeon)."]}